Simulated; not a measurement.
{"formula": "MgSiAs2", "space_group": "I-42d", "property": "band gap's change with temperature", "method": {"name": "the non-adiabatic theory of Allen, Heine and Cardona, with r²SCAN's electrons and harmonic phonons from displaced atoms in a supercell", "program": "VASP 6.6.1, with our DFT code for the Born charges and the electronic permittivity; UPET 0.3.1 for the learned potentials; phonopy 4.13.0 to test the phonons; and our own scripts for the force constants, the longest polar waves and Fröhlich's estimate", "known_error": "In our tests on tetrahedral group IV, III–V and II–VI semiconductors, 12 slopes near 300 K were typically 12% off measurement, mostly too gentle, and 15 zero-point shifts 40% off (most against the values in Miglio et al., arXiv:2011.12765), mostly too large in size, but other crystals may err far more: in LiH the method missed nearly all of the gap's measured fall from 0 to 300 K."}, "notes": ["Each shift, and each change of the cell, is from the static crystal, whose atoms are at rest. A band edge's shift is positive upward in energy. The edges' wave vectors are the ground state's, and a real or warm crystal may order its valleys otherwise. Excitons, spin–orbit coupling and the phonons' anharmonicity are left out.", "The phonons were calculated in one supercell, of 64 atoms and with one wave vector for its electrons, and interpolated to a mesh of 20×20×20, with a correction for longer polar waves.", "The interpolation has the atoms' dipoles but not their quadrupoles, which overstates the piezoelectric coupling to sound, and can steepen the gap's fall by a few hundredths of a meV/K.", "Fröhlich's binding, αħω, is what the field of the polar phonons alone would give a carrier at its band edge, and is only for comparison. Its mass is the square of the mean of √m over directions and over the edge's bands, a polar phonon's energy from the edge.", "The remaining notes are on the crystal's structure and ground state.", "The gap in r²SCAN is typically 20 to 30% too narrow, by our tests."], "caution": "Some of these results are doubtful; see the notes after them.", "values": {"slope_at_300_K_meV_per_K": null, "zero_point_shift_meV": null, "shift_at_300_K_meV": null, "change_from_0_to_300_K_meV": null, "band_gap_at_300_K_in_r²SCAN_eV": null, "by_vibrations_at_a_fixed_lattice": {"slope_at_300_K_meV_per_K": -0.32, "zero_point_shift_meV": -65, "shift_at_300_K_meV": -129}, "valence_edge_at_a_fixed_lattice": {"at": "Γ", "slope_at_300_K_meV_per_K": 0.18, "zero_point_shift_meV": 33, "shift_at_300_K_meV": 70}, "conduction_edge_at_a_fixed_lattice": {"at": "Γ", "slope_at_300_K_meV_per_K": -0.14, "zero_point_shift_meV": -32, "shift_at_300_K_meV": -59}, "frohlich_coupling": {"hole": 0.23, "electron": 0.24}, "frohlich_binding_meV": {"hole": 10, "electron": 10}, "frohlich_mass_m_e": {"hole": 0.34, "electron": 0.35}, "mean_electronic_permittivity": 8.7, "mean_static_permittivity": 10.8, "mean_polar_phonon_meV": 44, "mean_phonon_meV": 28, "rms_displacement_along_one_axis_pm": {"Mg": {"0 K": 6.1, "300 K": 11.4}, "Si": {"0 K": 4.9, "300 K": 8.9}, "As": {"0 K": 4.3, "300 K": 9.4}}}, "structure": {"cell": {"a": 5.917, "c": 10.686}, "sites": [["Mg", "4a", 0, 0, 0], ["Si", "4b", 0, 0, 0.5], ["As", "8d", 0.2865, 0.25, 0.125]], "relaxed_in": "r²SCAN", "starting_structure": "a calculated one from the Materials Project"}, "ground_state": {"method": "r²SCAN", "program": "our DFT code", "energy_above_hull_meV_per_atom": 0, "band_gap_eV": 1.52, "magnetic_order": "none"}, "notes_on_the_results": {"notes": ["The thermal expansion is left out, since in the learned potential PET-OMAD, which relaxes the structure in place of DFT, some modes change so steeply with strain that the approximation fails by 300 K, as it does near a soft mode or in a very anharmonic crystal.", "Taken at face value it gives a mean linear coefficient of −22.1 × 10⁻⁶/K.", "Without the expansion there are no totals, and the values at a fixed lattice aren't those of a real crystal.", "Halving that mesh moves the shifts at 0 and 300 K by 2 and 1 meV, and the slope by 0.01 meV/K.", "In VASP's runs for the vibrations, the gap between the wave vectors of the ground state's edges is 1.51 eV before any shift."]}, "run_times": {"this_property": ["Our DFT code, r²SCAN single point (8 atoms, 75 k-points): 3 s on 4 vCPUs (AMD EPYC).", "Our DFT code, r²SCAN DFPT permittivity and Born charges with their ground state (8 atoms, 75 k-points, 144-point k-mesh for the field's response in a reduced basis): 3.2 min on 4 vCPUs (AMD EPYC).", "The learned potential PET-OMAD, relaxation, and quasi-harmonic phonons in supercells (8-atom unit cell): 2.8 min on 4 vCPUs (AMD EPYC).", "Our DFT code, r²SCAN single point with band energies (8 atoms, 75 k-points, bands at 8 k-points): 9 s on 4 vCPUs (Intel Xeon)."]}}